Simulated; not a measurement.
{"formula": "ZrFeRhAl", "space_group": "F-43m", "property": "band gap", "method": {"name": "HSE06, without phonons or spin–orbit coupling", "program": "dft", "known_error": "In our tests on 44 magnetic insulators of 3d metals, HSE06 missed the measured gap, mostly an edge of absorption, by 0.7 eV on average, and was usually too wide."}, "notes": ["Whether the gap is direct is judged in the zone of the magnetic cell, which is twice as large as the crystal's primitive cell and folds its bands.", "HSE06 can open a false gap in a magnetic chalcogenide, pnictide or intermetallic compound of V, Cr, Fe, Co or Ni that is really a metal, or make a real gap far too wide: in one of our tests three times the measured one.", "The remaining notes are on the crystal's structure and ground state.", "r²SCAN puts the magnetic metals Cr, Fe and Co too low in energy beside many of their compounds, so one that has been made can seem unstable, most of all where that element is among its competing phases.", "r²SCAN can choose the wrong magnetic order, or give one to a crystal that really has none."], "caution": "The crystal's structure or ground state is in some doubt; see the notes after the results.", "structure": {"cell": {"a": 6.178}, "sites": [["Zr", "4a", 0, 0, 0], ["Fe", "4c", 0.25, 0.25, 0.25], ["Rh", "4d", 0.75, 0.75, 0.75], ["Al", "4b", 0.5, 0.5, 0.5]], "relaxed_in": "r²SCAN", "starting_structure": "a calculated one from the Open Quantum Materials Database"}, "values": {"band_gap_eV": 0.69, "gap_type": "indirect", "least_direct_gap_eV": 0.86}, "ground_state": {"method": "r²SCAN", "program": "dft", "energy_above_hull_meV_per_atom": 93, "band_gap_eV": 0.26, "magnetic_order": "antiferromagnetic"}, "notes_on_the_results": {"notes": ["The remaining notes are on the crystal's structure and ground state.", "Calculated moments can open a gap as narrow as this crystal's in one that is really a metal, as r²SCAN's do in TaSe₂, though a real gap may also be wider."]}, "run_times": {"this_property": ["HSE06 single point with band energies, 2 runs (8 atoms, 64 k-points, bands at 3 k-points, spin-polarised): 30 to 36 s each on 16 vCPUs (AMD EPYC).", "HSE06 single point (8 atoms, 64 k-points, spin-polarised): 82 s on 16 vCPUs (AMD EPYC).", "Together these used 39 vCPU-minutes."]}}